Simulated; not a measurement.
{"film": "amorphous In–Zn oxide (In:Zn = 5:1)", "defect": "one H in an oxygen vacancy", "method": "Plane-wave PAW DFT in VASP 6.6.1, with the potentials In_d, Ga_d_GW, Zn, O and H, at 450 eV, in a periodic amorphous cell of about 72 metal atoms, made self-consistent at the one k-point (¼, ¼, ¼). Each run begins with a rough one in PBEsol, which in a charged cell gives a BRMIX warning, as it starts from neutral atoms. Every run is a single point at a structure that r²SCAN relaxed in our DFT code, in a cell that a learned potential had quenched. A defect's structure is a minimum from a search about one site. It needn't be the lowest there, nor its charge the stable one. The cell has one defect for about 100 O, and a uniform background cancels any charge. Its O are matched to the perfect film's by the least movement, which also names any vacant site, and a distance from the defect is from the nearest of that site and its H. r²SCAN and LAK are meta-GGAs, and HSE06 is a screened hybrid. A hyperfine coupling, as ESR or ENDOR sees it, is between the cell's one unpaired electron and a nucleus, with the atoms at rest, scalar relativity and no spin–orbit coupling. It has an isotropic (Fermi contact) part and a dipolar one, and its principal values include both. The core's polarisation is included for O, and left out for the metals. The nuclear g-factors are 5.586 for ¹H, −0.758 for ¹⁷O, 1.231 for ¹¹⁵In, 1.344 for ⁶⁹Ga and 0.350 for ⁶⁷Zn, from PySCF's table. An atom's spin is that within its own sphere, so the atoms' spins add up to less than one, and H's small sphere holds only about 37% of a neutral H atom's. The spread is the share of the atoms over which the spin lies, by the participation ratio of their spins' sizes. The pattern's standard deviation is that in field of all the ESR lines together, resolved splittings included, from the couplings of all the cell's In, Ga and H, taken as those isotopes, over all directions, at a g of 2 and in a much greater field. It isn't one line's width, and where one nucleus gives most of it, ESR may see separate lines. In, Ga and Zn count as bonded to O within 2.65, 2.35 and 2.5 Å, and to H within 2.45, 2.2 and 2.25, and H to O within 1.3.", "film's_making": "The film is modelled by 7 cubic, periodic and stoichiometric cells of 174 atoms, with no surface and no hydrogen of their own. A learned potential cooled each from a melt, at 30 K/ps from 1,900 to 700 K, at no pressure. Most compositions were cooled more slowly, but those like this one then tend to crystallise. 1 more of this film's cells was dropped for beginning to crystallise. r²SCAN relaxed the cells to zero pressure, though a cube keeps a shear stress of about 1 GPa, and aged them: it put a vacancy (neutral, and +2) or a proton at each O, or a hydride beside each metal atom, relaxed, undid that and relaxed again, and kept any form that was over 0.04 eV lower with no O–O or metal–metal bond. A wider search can still find lower ones. A sputtered or ALD film isn't made so, and its structure may differ.", "known_errors": "Such a form is almost never the stable one, and many sites have none. Of about 2,100, 99% lay over the mean of the two neighbouring charges in HSE06, and a neutral H atom by 1.7 to 3.2 eV. In eight small radicals in r²SCAN, each element's largest principal values were on average within 3% of those of PySCF with all electrons. In another, whose spin lies in a p orbital of O, r²SCAN's isotropic part there was 50% too large, and HSE06's 4%. At a Zn with spin in its d shell, the core's term that is left out can exceed the isotropic coupling. In six defects' cells in r²SCAN, four k-points moved the largest isotropic coupling by at most 3%, though in three the gap closed, so a larger cell, which wasn't tried, might not hold the electron so. LAK's and HSE06's values are at r²SCAN's structure, and would differ at their own. No second code has repeated a film.", "lab_check": "Against the largest principal values at ten nuclei, of interstitial Zn in ZnSe, H in CaF₂, muonium in MgO and the radicals ZnH, GaO and InO, HSE06's median miss was 5%, with eight within 30%, which passes our bars of 15% and three quarters. r²SCAN's was 5%, and LAK's 6%. But the only Ga and In among them, in GaO and InO, were 46 and 68% too small in HSE06, 30 and 44% in r²SCAN, and 10 and 12% in LAK. We found no measured coupling of a vacancy, or in a film.", "series": "Hyperfine couplings: single H atoms in oxygen vacancies in amorphous In–Zn oxide (In:Zn = 5:1)", "cell": {"name": "cell 4, site 96", "atoms_with_no_defect": "In60 Zn12 O102", "side_Å": 13.25, "film's_density_g/cm³": 6.63}, "charge": "0", "hydrogen_is": "H on metal", "metals_about_the_vacant_site_in_the_perfect_film": "In4", "atoms_within_4_Å_of_the_defect_or_described_below,_by_their_numbers_in_this_cell,_xyz_in_Å": "the vacant site: 0.42 2.17 2.85; H 173: 0.00 0.00 0.00; In 50: -0.66 -0.47 -1.71; In 11: 1.59 1.04 -0.20; In 4: 0.97 3.99 3.44; In 31: -1.36 2.70 1.66; O 121: 1.26 2.16 4.91; In 29: 2.52 1.22 3.39; O 109: -1.80 0.64 1.41; In 9: -0.86 1.93 4.96; O 84: -0.28 -2.40 -0.66; In 38: -0.88 -0.97 2.24; O 152: 0.84 1.10 -2.24; O 123: 2.23 0.12 1.63; O 112: 2.93 3.35 2.94; O 131: 0.05 2.78 0.11; O 108: -0.67 -0.08 4.21; O 124: -2.39 2.37 3.61; O 135: 2.74 -0.82 -1.08; O 167: -0.65 4.32 4.74; O 119: -2.75 -0.85 -1.23; Zn 71: -3.18 1.01 -0.35; O 130: 0.90 5.39 1.84; In 54: 1.67 -2.63 -1.53; O 102: -2.34 1.85 -1.86; O 146: 0.39 -2.51 2.48; O 126: -1.88 4.75 2.00; O 90: 0.88 -1.48 -3.16; O 79: 2.81 2.69 0.08; In 52: 1.61 4.43 0.03; O 153: -2.69 -1.92 1.91; O 133: 2.48 -0.56 4.63; Zn 63: 0.34 -3.75 0.96", "about_this_form": ["In r²SCAN this form's highest filled level lies over the conduction edge or within 0.3 eV of it, so in a larger cell the band may take its electrons."], "electrons": "one more than O²⁻, OH⁻, H⁻ and H₂ need", "spin's_spread": {"r²SCAN": 0.125, "LAK": 0.099, "HSE06": 0.09}, "atom_with_the_most_spin_in_its_sphere": {"r²SCAN": "In 4", "LAK": "In 4", "HSE06": "In 4"}, "nuclei,_which_are_any_H_and_the_atoms_with_the_most_spin_or_contact_density": [{"nucleus": "¹H of atom 173", "neighbours_(and_how_many_O_each_metal_has)": "In at 1.89 Å (5 O), In at 1.92 Å (5 O); nearest O at 2.37 and 2.51 Å", "spin_in_s,_p_and_d": {"r²SCAN": "0.005 0.000 0.000", "LAK": "0.004 0.000 0.000", "HSE06": "0.004 0.000 0.000"}, "isotropic_coupling_MHz": {"r²SCAN": 21.0, "LAK": 15.1, "HSE06": 14.8}, "principal_values_MHz": {"r²SCAN": [20.3, 20.5, 22.2], "LAK": [14.3, 14.5, 16.5], "HSE06": [14.0, 14.2, 16.2]}}, {"nucleus": "¹¹⁵In of atom 4", "neighbours": "O at 2.10, 2.12, 2.13, 2.14 and 2.37 Å; nearest metal In at 3.11 Å", "from_the_defect_Å": 2.0, "in_the_perfect_film": "O at 2.08, 2.08, 2.10, 2.11 and 2.15 Å; nearest metal In at 3.04 Å", "moved_from_there_Å": 0.13, "spin_in_s,_p_and_d": {"r²SCAN": "0.045 0.036 0.010", "LAK": "0.049 0.044 0.010", "HSE06": "0.056 0.039 0.011"}, "isotropic_coupling_MHz": {"r²SCAN": 1382, "LAK": 1433, "HSE06": 1558}, "principal_values_MHz": {"r²SCAN": [1336, 1339, 1472], "LAK": [1377, 1380, 1542], "HSE06": [1505, 1508, 1660]}}, {"nucleus": "¹¹⁵In of atom 31", "neighbours": "O at 2.10, 2.12, 2.15, 2.18 and 2.23 Å; nearest metal In at 3.04 Å", "from_the_defect_Å": 2.2, "in_the_perfect_film": "O at 2.10, 2.15, 2.17, 2.20, 2.22 and 2.25 Å; nearest metal In at 3.13 Å", "moved_from_there_Å": 0.32, "spin_in_s,_p_and_d": {"r²SCAN": "0.026 0.026 0.009", "LAK": "0.027 0.031 0.010", "HSE06": "0.032 0.028 0.010"}, "isotropic_coupling_MHz": {"r²SCAN": 765, "LAK": 780, "HSE06": 864}, "principal_values_MHz": {"r²SCAN": [732, 732, 833], "LAK": [738, 739, 862], "HSE06": [825, 826, 940]}}, {"nucleus": "¹⁷O of atom 167", "neighbours_(and_how_many_O_each_metal_has)": "In at 2.10 Å (5 O), In at 2.13 Å (6 O), In at 2.25 Å (6 O), In at 2.42 Å (5 O)", "from_the_defect_Å": 3.06, "in_the_perfect_film": "In at 2.11 Å (5 O), In at 2.12 Å (6 O), In at 2.32 Å (6 O), In at 2.44 Å (6 O)", "moved_from_there_Å": 0.1, "spin_in_s,_p_and_d": {"r²SCAN": "0.005 0.034 0.000", "LAK": "0.005 0.038 0.000", "HSE06": "0.006 0.036 0.000"}, "isotropic_coupling_MHz": {"r²SCAN": -43.4, "LAK": -44.7, "HSE06": -49.6}, "principal_values_MHz": {"r²SCAN": [-36.4, -36.7, -57.1], "LAK": [-37.5, -37.7, -58.9], "HSE06": [-41.8, -42.2, -64.8]}}, {"nucleus": "¹⁷O of atom 131", "neighbours_(and_how_many_O_each_metal_has)": "In at 2.10 Å (5 O), In at 2.17 Å (5 O), In at 2.27 Å (6 O), In at 2.34 Å (5 O)", "from_the_defect_Å": 2.79, "in_the_perfect_film": "In at 2.07 Å (5 O), In at 2.10 Å (6 O), In at 2.17 Å (6 O), In at 2.38 Å (6 O)", "moved_from_there_Å": 0.2, "spin_in_s,_p_and_d": {"r²SCAN": "0.004 0.034 0.000", "LAK": "0.005 0.040 0.000", "HSE06": "0.005 0.034 0.000"}, "isotropic_coupling_MHz": {"r²SCAN": -38.0, "LAK": -42.4, "HSE06": -42.8}, "principal_values_MHz": {"r²SCAN": [-31.2, -31.6, -51.1], "LAK": [-35.0, -35.5, -56.6], "HSE06": [-35.7, -35.9, -56.8]}}, {"nucleus": "¹¹⁵In of atom 29", "neighbours": "O at 2.10, 2.12, 2.16, 2.18 and 2.22 Å; nearest metal In at 3.07 Å", "from_the_defect_Å": 2.37, "in_the_perfect_film": "O at 2.18, 2.18, 2.19, 2.19, 2.29 and 2.29 Å; nearest metal In at 3.16 Å", "moved_from_there_Å": 0.2, "spin_in_s,_p_and_d": {"r²SCAN": "0.005 0.001 0.001", "LAK": "0.003 0.000 0.001", "HSE06": "0.005 0.001 0.001"}, "isotropic_coupling_MHz": {"r²SCAN": 143, "LAK": 103, "HSE06": 142}, "principal_values_MHz": {"r²SCAN": [140, 140, 147], "LAK": [100, 100, 108], "HSE06": [139, 139, 148]}}, {"nucleus": "¹¹⁵In of atom 9", "neighbours": "O at 2.06, 2.09, 2.13, 2.15 and 2.42 Å; nearest metal In at 3.15 Å", "from_the_defect_Å": 2.48, "in_the_perfect_film": "O at 2.11, 2.13, 2.15, 2.16, 2.25 and 2.44 Å; nearest metal In at 3.18 Å", "moved_from_there_Å": 0.26, "spin_in_s,_p_and_d": {"r²SCAN": "0.006 -0.001 0.001", "LAK": "0.005 -0.002 0.001", "HSE06": "0.007 -0.001 0.001"}, "isotropic_coupling_MHz": {"r²SCAN": 200, "LAK": 143, "HSE06": 207}, "principal_values_MHz": {"r²SCAN": [198, 199, 204], "LAK": [140, 142, 147], "HSE06": [204, 205, 211]}}], "ESR_pattern's_standard_deviation_mT": {"whole": {"r²SCAN": 168.8, "LAK": 171.1, "HSE06": 187.8}, "without_the_nucleus_that_adds_most": {"r²SCAN": 91.3, "LAK": 87.0, "HSE06": 98.3}}, "run_times": ["r²SCAN single point with spin, and hyperfine couplings, in VASP (174 atoms): 2,069 s on 16 vCPUs (AMD EPYC).", "LAK single point with spin, and hyperfine couplings, in VASP (174 atoms): 2,081 s on 16 vCPUs (AMD EPYC).", "HSE06 single point with spin, and hyperfine couplings, in VASP (174 atoms): 3,009 s on 32 vCPUs (Intel Xeon)."]}